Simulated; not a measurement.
{"formula": "FeAsS", "space_group": "P2_1/c", "property": "surface energy and band edges", "of": {"face": "(1 0 0)", "termination": "S, with Fe at 0.32 Å beneath it as cut"}, "method": {"name": "r²SCAN on a slab, with HSE06 for the band edges that are marked so", "program": "dft", "known_error": "In our tests on ten faces, ionisation energies were on average 0.4 eV off in HSE06 and 0.8 in r²SCAN, and up to 1.1 and 1.7 too low (MgO), and seven faces' affinities 0.3 and 0.4 eV off on average, and up to 0.9 and 1.2; the surface energy is untested."}, "notes": ["The slab has no spin, so any moment that Fe would take up at the face is left out.", "The band edges given are the crystal's own.", "The surface stress is rough: in our test on one face of a metal, it went from 0.8 to 1.9 N/m with the mesh and the thickness.", "The cut breaks 12.4 Fe–S (2.17 Å) and 6.2 Fe–Fe (2.67 Å) bonds per nm², for the two new faces together.", "The slab is bare and stoichiometric. A learned potential (PET-OMat) chose its cut and starting positions, from which r²SCAN relaxed it, with its middle held. A reconstruction may have been missed."], "caution": "Some of these results are doubtful; see the notes after them.", "structure": {"cell": {"a": 5.697, "b": 5.643, "c": 5.714, "beta": 111.72}, "sites": [["Fe", "4e", 0.2126, 0.0087, 0.2038], ["As", "4e", 0.3527, 0.6304, 0.1288], ["S", "4e", 0.1523, 0.1304, 0.8225]], "relaxed_in": "r²SCAN", "starting_structure": "a measured one from the Crystallography Open Database", "slab": {"atoms": 36, "thickness_A": 15.9, "surface_cell": {"a": 5.64, "b": 5.71, "gamma": 90.0}}}, "values": {"surface_energy_J_per_m2": 1.28, "ionisation_energy_eV": 5.72, "electron_affinity_eV": 4.9, "ionisation_energy_hse06_eV": 6.15, "electron_affinity_hse06_eV": 4.87, "work_function_eV": 5.08, "gap_at_face_eV": 0.0, "tensile_surface_stress_averaged_over_directions_N_per_m": -0.9, "outer_atoms_move_out_from_slab_middle_A": {"S": -0.12}}, "ground_state": {"method": "r²SCAN", "program": "dft", "energy_above_hull_meV_per_atom": 5, "magnetic_order": "none"}, "notes_on_the_results": {"notes": ["The face has states of its own at the Fermi level. Moments or a larger reconstruction could open a gap and lower the energy.", "The band edges in HSE06 rest on its gap for the crystal, of 1.28 eV. If this gap lies between the filled and the empty d levels of Fe, HSE06 may overstate it, since in pyrite it sets such levels over 1 eV farther apart than GW does (Zhang and Jiang, 2021, Front. Chem. 9, 747972).", "HSE06 was run on a mesh that is coarse for a slab with no gap, so its band edges are less sure.", "Another cut of this face gives 1.18 J/m².", "The remaining notes are on the crystal's structure and ground state.", "At its size, the gap in r²SCAN is typically 20 to 40% too narrow, by our tests, and can be under half the real one."]}, "run_times": {"this_property": ["The learned potential PET-OMat, first guess at the structure, which DFT may not use (12 atoms): 13 s on 4 vCPUs (AMD EPYC).", "The learned potential PET-OMat, screening and relaxations of candidate slabs, 3 runs (at most 128 atoms): from 32 s (1 face) to 4.4 min (14 faces) on 16 vCPUs (AMD EPYC), summing to 5.7 min.", "r²SCAN relaxation in a fixed cell, 10 runs (cell with vacuum): from 19 s (24 atoms, 16 k-points, 6 steps) to 69 s (36 atoms, 49 k-points, 6 steps) on 16 vCPUs (AMD EPYC), summing to 5.0 min.", "r²SCAN single point, 9 runs: from 10 s (36 atoms, 25 k-points, cell with vacuum) to 81 s (36 atoms, 100 k-points, cell with vacuum) on 16 vCPUs (AMD EPYC), summing to 4.8 min.", "r²SCAN single point, 7 runs: from 13 s (24 atoms, 9 k-points, cell with vacuum) to 40 s (24 atoms, 25 k-points, cell with vacuum) on 4 vCPUs (AMD EPYC), summing to 2.5 min.", "HSE06 single point with band energies (12 atoms, 96 k-points, bands at 7 k-points): 19 s on 16 vCPUs (AMD EPYC).", "HSE06 single point (12 atoms, 96 k-points): 55 s on 16 vCPUs (AMD EPYC).", "r²SCAN single point with band energies, 2 runs (12 atoms, bands at 1 k-point): 13 s (96 k-points) and 14 s (5×5×5 k-mesh) on 4 vCPUs (AMD EPYC).", "r²SCAN single point with band energies, 2 runs (36 atoms, 25 k-points, cell with vacuum): 30 s (bands at 28 k-points) and 40 s (bands at 38 k-points) on 16 vCPUs (AMD EPYC).", "HSE06 single point, 4 runs (24 atoms, cell with vacuum): from 42 s (9 k-points) to 92 s (16 k-points) on 16 vCPUs, summing to 4.4 min.", "Together these used 6.2 vCPU-hours.", "These runs were for 4 cuts of its faces together."]}}